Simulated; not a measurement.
{"formula": "InGaSn3", "space_group": "P2_1/m", "property": "band gap", "method": {"name": "HSE06, without phonons or spin–orbit coupling", "program": "dft", "known_error": "In our tests HSE06 closed several narrow gaps, of up to 0.3 eV, and an optical one of 0.75 eV. A zero can also be false where the real crystal has a lower symmetry."}, "notes": ["The remaining notes are on the crystal's structure and ground state.", "r²SCAN puts grey tin, the reference for Sn, about 0.1 eV per atom too far below white tin, the metal (against the real difference in Mehl et al., arXiv:2010.07168). So a metal's formation energy can be about 0.1 eV too high for each Sn atom, as our fit to measured intermetallics also finds, with a wide scatter. That changes its energy above the hull only where elemental Sn is a competing phase."], "caution": "The crystal's structure or ground state is in some doubt; see the notes after the results.", "structure": {"cell": {"a": 6.686, "b": 4.199, "c": 9.621, "beta": 96.64}, "sites": [["In", "2e", 0.0963, 0.25, 0.3729], ["Ga", "2e", 0.3426, 0.25, 0.0918], ["Sn", "2e", 0.3884, 0.25, 0.7983], ["Sn", "2e", 0.6427, 0.25, 0.436], ["Sn", "2e", 0.9555, 0.25, 0.8757]], "relaxed_in": "r²SCAN", "starting_structure": "a calculated one from the Alexandria database"}, "values": {"band_gap_eV": 0.0, "band_gap_with_spin_orbit_eV": null}, "ground_state": {"method": "r²SCAN", "program": "dft", "energy_above_hull_meV_per_atom": 136, "band_gap_eV": 0.0, "band_gap_with_spin_orbit_eV": 0.0, "magnetic_order": "none"}, "notes_on_the_results": {"notes": ["HSE06 with spin–orbit coupling wasn't run, since so plain a metal would have no gap with it either.", "The remaining notes are on the crystal's structure and ground state.", "The crystal's relaxation moved far from the starting structure."]}, "run_times": {"this_property": ["HSE06 single point with band energies (10 atoms, 72 k-points, bands at 11 k-points): 54 s on 16 vCPUs (AMD EPYC)."]}}